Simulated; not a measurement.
{"material": "amorphous Sc₂O₃ on Ge", "family": "amorphous oxides melted in DFT on cubic channels", "design": {"channel": "Ge", "host": "Sc", "guest": null, "share": 0.4, "nitrogen": 0}, "what": "one periodic stack of amorphous Sc₂O₃ and Ge(001), with two interfaces", "formula": "Sc52Ge88O94", "method": "A stack is periodic, with two abrupt interfaces on Ge(001), and has no native oxide, interlayer, hydrogen or fixed charge. The insulator has just enough extra anions to take the electrons of the faces' cut bonds. The insulator was first melted and quenched between the faces by the learned potential PET-MAD. It was melted again by Langevin dynamics in r²SCAN (420 eV, Γ point, steps of 3 fs, every mass set to 25 u), for 3.6 ps at 4500 K, and cooled over 8.1 ps. The channel was held as the potential had left it, and its outer three planes were freed below 1100 K. Then r²SCAN relaxed it for up to about eight steps at one k-point, with the channel's inner planes held, and lined up the two sides by the potentials at their atoms. The insulator's edges are medians over 6 cells of the glass alone, which PET-MAD quenched and r²SCAN relaxed. They are from PBE0 with 1/ε∞ of exact exchange, in one snapshot of PET-MAD's zero-point and 300 K vibrations. The channel's edges are HSE06's at r²SCAN's lattice, with the valence edge raised as spin–orbit coupling raises r²SCAN's. The code is our DFT code, but for the channel's lattice and spin–orbit shift and the glass's ε∞, which are VASP's.", "check_against_measurements": {"summary": "This method failed its check, on eight pairs whose measured values were already known, all by internal photoemission in one group. The insulator's conduction edge over the channel's valence edge was 0.46 eV off about its mean miss (root mean square), where 0.35 was asked. The same stacks gave about 0.6 without the DFT melt, and one value for every pair would give 0.22. The edge lay 0.4 eV too low on silicon, on average, with ZrO₂'s 0.9 eV too low, and 0.4 eV too high on Ge and GaAs. Barriers for holes weren't scored. The channel's gap, which the barrier for electrons subtracts, is unchecked, as are the density, the permittivity and the bonds.", "properties": {}}, "caveats": ["The channel's faces keep much of the shape that the potential gave them. In trials, about three quarters of silicon's bonds to the insulator outlasted the DFT melt, and a third of Ge's and GaAs's. A silica-rich glass may melt only in part, as half or more of a silica layer's bonds outlasted it too.", "A stack has a gap if r²SCAN gives it over 0.3 eV at its one k-point. The others are averaged in, and the mean is unsound if they are the majority.", "By our own rule, a cell is partly crystallised if its cations' strongest Bragg peak is over half a perfect crystal's. Glassy ones have 0.15 to 0.4 of it, and some lie between.", "The hybrid's gaps of these glasses can miss those of real films by about 2 eV either way. Silica's is 9.9 eV against a measured 8.9 (Afanas'ev and Stesmans, 2000)."], "this_stack": {"electron_barrier_ev": 2.633, "hole_barrier_ev": 2.526, "r2scan_gap_at_one_k_point_ev": 0.718}, "mean_of_all_stacks": {"electron_barrier_ev": 2.434, "hole_barrier_ev": 2.725, "percent_with_a_gap": 100.0}, "partly_crystallised": false, "strongest_bragg_peak_of_the_cations": 0.327, "mean_atom_of_the_channel_faces": {"bonds_to_insulator_anions": 2.0, "bonds_to_insulator_cations": 0.0, "bonds_along_the_face": 0.0, "share_with_under_four_bonds": 0.0}, "largest_force_left_ev_angstrom": 0.386, "without_the_dft_melt": {"electron_barrier_ev": 2.604, "hole_barrier_ev": 2.555}, "share_of_face_bonds_that_outlasted_the_dft_melt": 0.21, "share_of_insulator_bonds_that_outlasted_it": 0.08, "oxygen_oxygen_bonds": 0, "structure_from_learned_potential": {"lattice_angstrom": [[11.361, 0.0, 0.0], [0.0, 11.361, 0.0], [0.0, 0.0, 31.883]], "sites_fractional": [["Ge", 0.9645, 0.9832, 0.4465], ["Ge", 0.2569, 0.2668, 0.4501], ["Ge", 0.0451, 0.5306, 0.4521], ["Ge", 0.2503, 0.7591, 0.4636], ["Ge", 0.5321, 0.0254, 0.4486], ["Ge", 0.746, 0.237, 0.4428], ["Ge", 0.4673, 0.4791, 0.4485], ["Ge", 0.7552, 0.7636, 0.4392], ["Ge", 0.1322, 0.3833, 0.4019], ["Ge", 0.3761, 0.1276, 0.4061], ["Ge", 0.1257, 0.8704, 0.4074], ["Ge", 0.3623, 0.6329, 0.4062], ["Ge", 0.6184, 0.3752, 0.4042], ["Ge", 0.8713, 0.1208, 0.3972], ["Ge", 0.62, 0.8819, 0.3985], ["Ge", 0.8845, 0.6199, 0.4048], ["Ge", 0.0028, 0.2531, 0.358], ["Ge", 0.2483, 0.9989, 0.3608], ["Ge", 0.0028, 0.7507, 0.3585], ["Ge", 0.2546, 0.505, 0.3566], ["Ge", 0.4986, 0.2497, 0.3581], ["Ge", 0.7481, 0.9992, 0.3538], ["Ge", 0.4943, 0.7465, 0.3585], ["Ge", 0.7502, 0.4984, 0.3597], ["Ge", 0.125, 0.125, 0.3118], ["Ge", 0.375, 0.375, 0.3118], ["Ge", 0.125, 0.625, 0.3118], ["Ge", 0.375, 0.875, 0.3118], ["Ge", 0.625, 0.125, 0.3118], ["Ge", 0.875, 0.375, 0.3118], ["Ge", 0.625, 0.625, 0.3118], ["Ge", 0.875, 0.875, 0.3118], ["Ge", 0.0, 0.0, 0.2672], ["Ge", 0.25, 0.25, 0.2672], ["Ge", 0.0, 0.5, 0.2672], ["Ge", 0.25, 0.75, 0.2672], ["Ge", 0.5, 0.0, 0.2672], ["Ge", 0.75, 0.25, 0.2672], ["Ge", 0.5, 0.5, 0.2672], ["Ge", 0.75, 0.75, 0.2672], ["Ge", 0.125, 0.375, 0.2227], ["Ge", 0.375, 0.125, 0.2227], ["Ge", 0.125, 0.875, 0.2227], ["Ge", 0.375, 0.625, 0.2227], ["Ge", 0.625, 0.375, 0.2227], ["Ge", 0.875, 0.125, 0.2227], ["Ge", 0.625, 0.875, 0.2227], ["Ge", 0.875, 0.625, 0.2227], ["Ge", 0.0, 0.25, 0.1782], ["Ge", 0.25, 0.0, 0.1782], ["Ge", 0.0, 0.75, 0.1782], ["Ge", 0.25, 0.5, 0.1782], ["Ge", 0.5, 0.25, 0.1782], ["Ge", 0.75, 0.0, 0.1782], ["Ge", 0.5, 0.75, 0.1782], ["Ge", 0.75, 0.5, 0.1782], ["Ge", 0.125, 0.125, 0.1336], ["Ge", 0.375, 0.375, 0.1336], ["Ge", 0.125, 0.625, 0.1336], ["Ge", 0.375, 0.875, 0.1336], ["Ge", 0.625, 0.125, 0.1336], ["Ge", 0.875, 0.375, 0.1336], ["Ge", 0.625, 0.625, 0.1336], ["Ge", 0.875, 0.875, 0.1336], ["Ge", 0.9948, 0.0049, 0.0874], ["Ge", 0.2507, 0.2565, 0.0877], ["Ge", 0.0002, 0.5007, 0.0865], ["Ge", 0.2565, 0.7485, 0.0883], ["Ge", 0.5034, 0.9959, 0.0894], ["Ge", 0.7532, 0.2518, 0.085], ["Ge", 0.4995, 0.4966, 0.0861], ["Ge", 0.7548, 0.7507, 0.0872], ["Ge", 0.134, 0.3883, 0.0399], ["Ge", 0.3812, 0.1255, 0.048], ["Ge", 0.1282, 0.8786, 0.0478], ["Ge", 0.3744, 0.6219, 0.0401], ["Ge", 0.628, 0.3771, 0.0388], ["Ge", 0.8837, 0.134, 0.0366], ["Ge", 0.6353, 0.8829, 0.0428], ["Ge", 0.879, 0.6277, 0.0406], ["Ge", 0.0329, 0.2508, 0.9926], ["Ge", 0.2343, 0.0238, 0.0046], ["Ge", 0.0223, 0.7513, 0.0009], ["Ge", 0.2281, 0.5367, 0.9884], ["Ge", 0.5127, 0.2277, 0.9988], ["Ge", 0.733, 0.0271, 0.9923], ["Ge", 0.5273, 0.7334, 0.0024], ["Ge", 0.7395, 0.5204, 0.9937], ["O", 0.5798, 0.6731, 0.7724], ["Sc", 0.6213, 0.8688, 0.6029], ["O", 0.3032, 0.3092, 0.581], ["Sc", 0.1732, 0.6309, 0.8987], ["O", 0.0311, 0.4543, 0.5006], ["O", 0.1315, 0.1411, 0.7153], ["Sc", 0.8998, 0.6074, 0.7318], ["Sc", 0.2041, 0.0749, 0.7694], ["O", 0.4241, 0.8373, 0.8157], ["O", 0.8347, 0.2896, 0.4833], ["O", 0.7821, 0.4752, 0.9447], ["O", 0.1279, 0.6585, 0.9744], ["O", 0.8064, 0.2803, 0.7988], ["O", 0.9151, 0.2411, 0.7206], ["O", 0.4833, 0.5355, 0.5791], ["O", 0.2393, 0.5172, 0.5626], ["O", 0.7488, 0.2871, 0.6529], ["O", 0.0797, 0.9348, 0.7606], ["O", 0.9734, 0.6044, 0.7924], ["Sc", 0.9135, 0.4357, 0.9052], ["O", 0.2594, 0.5124, 0.9358], ["O", 0.597, 0.6488, 0.8591], ["O", 0.2767, 0.7853, 0.8916], ["O", 0.9129, 0.8487, 0.6071], ["Sc", 0.7693, 0.892, 0.7624], ["O", 0.8633, 0.9602, 0.711], ["O", 0.1561, 0.1485, 0.9779], ["O", 0.1833, 0.7456, 0.5735], ["O", 0.9799, 0.8548, 0.9641], ["O", 0.3571, 0.3753, 0.473], ["Sc", 0.6435, 0.7211, 0.9123], ["O", 0.7611, 0.178, 0.5751], ["Sc", 0.3782, 0.8893, 0.5325], ["Sc", 0.8247, 0.8398, 0.666], ["O", 0.787, 0.7432, 0.7241], ["O", 0.95, 0.0376, 0.8763], ["Sc", 0.6394, 0.1379, 0.6386], ["O", 0.2645, 0.7448, 0.7608], ["O", 0.5458, 0.0417, 0.5877], ["O", 0.8618, 0.8662, 0.4655], ["O", 0.2349, 0.6358, 0.6518], ["O", 0.6855, 0.719, 0.4867], ["O", 0.7426, 0.9515, 0.5462], ["Sc", 0.2626, 0.7955, 0.8278], ["O", 0.9896, 0.3225, 0.948], ["O", 0.6637, 0.5018, 0.6863], ["Sc", 0.8703, 0.1623, 0.8401], ["Sc", 0.8502, 0.6244, 0.6001], ["Sc", 0.518, 0.0993, 0.7331], ["O", 0.544, 0.3982, 0.8012], ["Sc", 0.8347, 0.3235, 0.5998], ["O", 0.3785, 0.7352, 0.4968], ["Sc", 0.3038, 0.1662, 0.9312], ["O", 0.3334, 0.9836, 0.7331], ["O", 0.8062, 0.5132, 0.8483], ["Sc", 0.7644, 0.3462, 0.7149], ["O", 0.749, 0.9878, 0.6316], ["Sc", 0.1531, 0.5697, 0.779], ["O", 0.2717, 0.2294, 0.7954], ["Sc", 0.9093, 0.8918, 0.9105], ["Sc", 0.5505, 0.6566, 0.5362], ["O", 0.1712, 0.2145, 0.4933], ["O", 0.0808, 0.3933, 0.7804], ["Sc", 0.4129, 0.3995, 0.5417], ["O", 0.456, 0.7191, 0.702], ["O", 0.6657, 0.7701, 0.6527], ["Sc", 0.3927, 0.3393, 0.7686], ["Sc", 0.357, 0.1117, 0.8399], ["O", 0.7607, 0.9809, 0.94], ["Sc", 0.0872, 0.864, 0.6063], ["O", 0.4925, 0.7885, 0.9523], ["O", 0.4355, 0.0679, 0.8953], ["O", 0.209, 0.6206, 0.8354], ["O", 0.1625, 0.3817, 0.6589], ["O", 0.6961, 0.149, 0.8594], ["Sc", 0.5914, 0.4422, 0.6334], ["O", 0.6954, 0.7198, 0.5699], ["Sc", 0.8619, 0.0178, 0.5846], ["Sc", 0.9031, 0.428, 0.805], ["O", 0.612, 0.1222, 0.9717], ["O", 0.3, 0.0334, 0.5561], ["O", 0.4841, 0.1504, 0.7989], ["Sc", 0.8036, 0.7942, 0.5271], ["Sc", 0.0269, 0.962, 0.8264], ["O", 0.02, 0.5226, 0.5995], ["Sc", 0.8964, 0.6798, 0.8481], ["O", 0.0092, 0.5739, 0.8918], ["O", 0.7808, 0.4913, 0.7606], ["Sc", 0.6291, 0.666, 0.7063], ["O", 0.0497, 0.0081, 0.5739], ["Sc", 0.0649, 0.3257, 0.7164], ["O", 0.645, 0.2267, 0.739], ["Sc", 0.3426, 0.5875, 0.6993], ["Sc", 0.623, 0.0511, 0.9019], ["Sc", 0.9537, 0.0795, 0.7412], ["O", 0.8088, 0.75, 0.9011], ["O", 0.5138, 0.2775, 0.6287], ["O", 0.5439, 0.0506, 0.6771], ["O", 0.5032, 0.2429, 0.5394], ["Sc", 0.127, 0.2772, 0.8312], ["O", 0.5194, 0.5114, 0.499], ["Sc", 0.1463, 0.3786, 0.5944], ["Sc", 0.0899, 0.6097, 0.5444], ["O", 0.3041, 0.1484, 0.6388], ["Sc", 0.4352, 0.8287, 0.7514], ["O", 0.7516, 0.4751, 0.5966], ["O", 0.4261, 0.4775, 0.6626], ["O", 0.9875, 0.0702, 0.4921], ["O", 0.5934, 0.9246, 0.7609], ["Sc", 0.3997, 0.156, 0.5849], ["O", 0.5054, 0.9801, 0.5006], ["O", 0.9676, 0.3201, 0.8574], ["O", 0.0824, 0.65, 0.7214], ["O", 0.2972, 0.4812, 0.7489], ["O", 0.4173, 0.2698, 0.9587], ["O", 0.776, 0.7866, 0.8133], ["O", 0.0519, 0.1425, 0.8025], ["Sc", 0.3232, 0.642, 0.5965], ["O", 0.6379, 0.6379, 0.9773], ["O", 0.1541, 0.9004, 0.6646], ["O", 0.5835, 0.8826, 0.8845], ["O", 0.1371, 0.647, 0.4786], ["O", 0.9268, 0.6797, 0.5445], ["Sc", 0.3983, 0.8879, 0.9137], ["O", 0.0179, 0.814, 0.8589], ["O", 0.2193, 0.8951, 0.495], ["O", 0.8654, 0.0206, 0.7941], ["Sc", 0.1454, 0.8137, 0.722], ["Sc", 0.248, 0.0456, 0.6799], ["O", 0.2456, 0.2137, 0.8765], ["O", 0.0009, 0.2869, 0.5698], ["Sc", 0.6489, 0.542, 0.8081], ["Sc", 0.6356, 0.2449, 0.8033], ["O", 0.6486, 0.1276, 0.4676], ["Sc", 0.6272, 0.1113, 0.5365], ["O", 0.9576, 0.4593, 0.6992], ["O", 0.3067, 0.9897, 0.9568], ["Sc", 0.1505, 0.0409, 0.5235], ["Sc", 0.9938, 0.2749, 0.5075], ["O", 0.2288, 0.9844, 0.8262], ["O", 0.9183, 0.6689, 0.6582], ["Sc", 0.5962, 0.796, 0.824], ["Sc", 0.0653, 0.5614, 0.6611], ["O", 0.3951, 0.2436, 0.7172], ["Sc", 0.3579, 0.3108, 0.6604], ["O", 0.4605, 0.7817, 0.5756]]}, "structure_after_r2scan_melt": {"lattice_angstrom": [[11.361, 0.0, 0.0], [0.0, 11.361, 0.0], [0.0, 0.0, 31.883]], "sites_fractional": [["Ge", 0.9786, 0.9792, 0.4408], ["Ge", 0.2686, 0.2681, 0.4469], ["Ge", 0.0306, 0.5138, 0.4516], ["Ge", 0.2468, 0.7189, 0.454], ["Ge", 0.5347, 0.991, 0.4469], ["Ge", 0.7368, 0.2188, 0.4476], ["Ge", 0.4767, 0.4774, 0.4515], ["Ge", 0.7742, 0.766, 0.448], ["Ge", 0.1275, 0.3737, 0.402], ["Ge", 0.3851, 0.1195, 0.4079], ["Ge", 0.1332, 0.865, 0.4069], ["Ge", 0.3779, 0.619, 0.4037], ["Ge", 0.624, 0.3682, 0.4073], ["Ge", 0.8747, 0.1223, 0.399], ["Ge", 0.6379, 0.8699, 0.3981], ["Ge", 0.8839, 0.6216, 0.4065], ["Ge", 0.9998, 0.25, 0.3565], ["Ge", 0.2538, 0.9965, 0.3612], ["Ge", 0.0014, 0.7473, 0.3584], ["Ge", 0.2491, 0.5005, 0.3562], ["Ge", 0.4977, 0.2485, 0.3585], ["Ge", 0.7501, 0.0015, 0.3535], ["Ge", 0.4998, 0.7483, 0.3576], ["Ge", 0.7529, 0.5013, 0.3616], ["Ge", 0.125, 0.125, 0.3118], ["Ge", 0.375, 0.375, 0.3118], ["Ge", 0.125, 0.625, 0.3118], ["Ge", 0.375, 0.875, 0.3118], ["Ge", 0.625, 0.125, 0.3118], ["Ge", 0.875, 0.375, 0.3118], ["Ge", 0.625, 0.625, 0.3118], ["Ge", 0.875, 0.875, 0.3118], ["Ge", 0.0, 0.0, 0.2672], ["Ge", 0.25, 0.25, 0.2672], ["Ge", 0.0, 0.5, 0.2672], ["Ge", 0.25, 0.75, 0.2672], ["Ge", 0.5, 0.0, 0.2672], ["Ge", 0.75, 0.25, 0.2672], ["Ge", 0.5, 0.5, 0.2672], ["Ge", 0.75, 0.75, 0.2672], ["Ge", 0.125, 0.375, 0.2227], ["Ge", 0.375, 0.125, 0.2227], ["Ge", 0.125, 0.875, 0.2227], ["Ge", 0.375, 0.625, 0.2227], ["Ge", 0.625, 0.375, 0.2227], ["Ge", 0.875, 0.125, 0.2227], ["Ge", 0.625, 0.875, 0.2227], ["Ge", 0.875, 0.625, 0.2227], ["Ge", 0.0, 0.25, 0.1782], ["Ge", 0.25, 0.0, 0.1782], ["Ge", 0.0, 0.75, 0.1782], ["Ge", 0.25, 0.5, 0.1782], ["Ge", 0.5, 0.25, 0.1782], ["Ge", 0.75, 0.0, 0.1782], ["Ge", 0.5, 0.75, 0.1782], ["Ge", 0.75, 0.5, 0.1782], ["Ge", 0.125, 0.125, 0.1336], ["Ge", 0.375, 0.375, 0.1336], ["Ge", 0.125, 0.625, 0.1336], ["Ge", 0.375, 0.875, 0.1336], ["Ge", 0.625, 0.125, 0.1336], ["Ge", 0.875, 0.375, 0.1336], ["Ge", 0.625, 0.625, 0.1336], ["Ge", 0.875, 0.875, 0.1336], ["Ge", 0.9981, 0.0062, 0.0881], ["Ge", 0.249, 0.2558, 0.088], ["Ge", 0.9933, 0.5024, 0.0876], ["Ge", 0.2495, 0.7526, 0.0873], ["Ge", 0.4922, 0.0044, 0.088], ["Ge", 0.746, 0.2525, 0.0873], ["Ge", 0.4933, 0.5, 0.0838], ["Ge", 0.7446, 0.7552, 0.0892], ["Ge", 0.1194, 0.3796, 0.041], ["Ge", 0.373, 0.1335, 0.0415], ["Ge", 0.1291, 0.8887, 0.0443], ["Ge", 0.3652, 0.6241, 0.0373], ["Ge", 0.6204, 0.3734, 0.0385], ["Ge", 0.8678, 0.1242, 0.04], ["Ge", 0.6122, 0.8779, 0.0458], ["Ge", 0.8652, 0.6288, 0.0436], ["Ge", 0.0073, 0.2411, 0.9965], ["Ge", 0.2291, 0.0388, 0.9957], ["Ge", 0.0031, 0.7553, 0.0069], ["Ge", 0.2092, 0.5292, 0.9921], ["Ge", 0.5212, 0.2244, 0.9913], ["Ge", 0.7241, 0.0063, 0.9967], ["Ge", 0.516, 0.7361, 0.9983], ["Ge", 0.7241, 0.5234, 0.9976], ["O", 0.5771, 0.4536, 0.76], ["Sc", 0.5949, 0.1696, 0.6474], ["O", 0.298, 0.0118, 0.5398], ["Sc", 0.9082, 0.9266, 0.9079], ["O", 0.7225, 0.4771, 0.5468], ["O", 0.189, 0.4596, 0.5928], ["Sc", 0.7416, 0.546, 0.7682], ["Sc", 0.6451, 0.3076, 0.7291], ["O", 0.8232, 0.6498, 0.7233], ["O", 0.4575, 0.0828, 0.6878], ["O", 0.9707, 0.5484, 0.8966], ["O", 0.9794, 0.3122, 0.9481], ["O", 0.208, 0.5087, 0.9374], ["O", 0.4989, 0.2248, 0.7614], ["O", 0.5119, 0.2144, 0.5251], ["O", 0.5306, 0.4885, 0.6081], ["O", 0.0363, 0.3558, 0.671], ["O", 0.7114, 0.8946, 0.7323], ["O", 0.1078, 0.131, 0.9764], ["Sc", 0.1403, 0.898, 0.8487], ["O", 0.8787, 0.7727, 0.8014], ["O", 0.7581, 0.4593, 0.9497], ["O", 0.107, 0.6516, 0.9862], ["O", 0.0896, 0.8075, 0.6337], ["Sc", 0.0708, 0.1382, 0.761], ["O", 0.0543, 0.0093, 0.8859], ["O", 0.3073, 0.9931, 0.8649], ["O", 0.3833, 0.349, 0.5678], ["O", 0.2688, 0.8664, 0.6904], ["O", 0.3528, 0.39, 0.4683], ["Sc", 0.6284, 0.8417, 0.9004], ["O", 0.1795, 0.0836, 0.7195], ["Sc", 0.0319, 0.1705, 0.9029], ["Sc", 0.4232, 0.5505, 0.7271], ["O", 0.8241, 0.8508, 0.6591], ["O", 0.9902, 0.7862, 0.8745], ["Sc", 0.7187, 0.8494, 0.7943], ["O", 0.0511, 0.5611, 0.7617], ["O", 0.9235, 0.5751, 0.5915], ["O", 0.8769, 0.8739, 0.468], ["O", 0.3569, 0.5909, 0.6524], ["O", 0.1365, 0.6169, 0.4702], ["O", 0.7258, 0.6394, 0.632], ["Sc", 0.1295, 0.4678, 0.7134], ["O", 0.7601, 0.9351, 0.8704], ["O", 0.7483, 0.3447, 0.6731], ["Sc", 0.5321, 0.6449, 0.8327], ["Sc", 0.1313, 0.0811, 0.5321], ["Sc", 0.3496, 0.4327, 0.6242], ["O", 0.984, 0.3193, 0.8642], ["Sc", 0.9221, 0.9297, 0.5363], ["O", 0.0994, 0.8909, 0.5374], ["Sc", 0.3441, 0.1541, 0.8973], ["O", 0.5769, 0.8372, 0.6502], ["O", 0.3077, 0.0175, 0.9491], ["Sc", 0.1056, 0.9544, 0.6696], ["O", 0.3261, 0.7533, 0.5006], ["Sc", 0.0752, 0.6875, 0.9181], ["O", 0.1276, 0.012, 0.7976], ["Sc", 0.9378, 0.7228, 0.6308], ["Sc", 0.5666, 0.3843, 0.5548], ["O", 0.6529, 0.0911, 0.4652], ["O", 0.7084, 0.2746, 0.89], ["Sc", 0.384, 0.152, 0.5621], ["O", 0.5702, 0.611, 0.6923], ["O", 0.5377, 0.0119, 0.8932], ["Sc", 0.903, 0.2924, 0.7093], ["Sc", 0.4523, 0.373, 0.7972], ["O", 0.6281, 0.638, 0.9815], ["Sc", 0.2591, 0.8476, 0.5524], ["O", 0.3895, 0.9665, 0.7722], ["O", 0.2011, 0.2477, 0.8963], ["O", 0.6099, 0.9911, 0.8014], ["O", 0.1912, 0.2155, 0.5741], ["O", 0.873, 0.1055, 0.9201], ["Sc", 0.6977, 0.751, 0.6921], ["O", 0.5142, 0.5416, 0.5], ["Sc", 0.2261, 0.9239, 0.7539], ["Sc", 0.9698, 0.7277, 0.7509], ["O", 0.6353, 0.1227, 0.974], ["O", 0.9838, 0.0691, 0.5674], ["O", 0.8031, 0.3762, 0.7523], ["Sc", 0.5345, 0.7289, 0.509], ["Sc", 0.0252, 0.4618, 0.6193], ["O", 0.2687, 0.3094, 0.6607], ["Sc", 0.8582, 0.3869, 0.9064], ["O", 0.1837, 0.782, 0.797], ["O", 0.672, 0.2506, 0.5852], ["Sc", 0.994, 0.4302, 0.8031], ["O", 0.0063, 0.0589, 0.4859], ["Sc", 0.2207, 0.6161, 0.79], ["O", 0.3973, 0.587, 0.7907], ["Sc", 0.6511, 0.4855, 0.653], ["Sc", 0.5497, 0.3433, 0.8899], ["Sc", 0.8652, 0.3823, 0.5366], ["O", 0.972, 0.8044, 0.9548], ["O", 0.2301, 0.048, 0.6338], ["O", 0.4775, 0.8018, 0.8608], ["O", 0.7626, 0.0109, 0.5595], ["Sc", 0.1301, 0.4172, 0.8886], ["O", 0.775, 0.2556, 0.5002], ["Sc", 0.7171, 0.9, 0.6091], ["Sc", 0.4965, 0.6931, 0.6241], ["O", 0.9122, 0.1264, 0.7331], ["Sc", 0.5426, 0.0499, 0.7459], ["O", 0.9893, 0.4399, 0.4973], ["O", 0.3548, 0.8018, 0.6077], ["O", 0.7095, 0.715, 0.4946], ["O", 0.7428, 0.9271, 0.9495], ["Sc", 0.22, 0.7044, 0.6651], ["O", 0.487, 0.0826, 0.6057], ["O", 0.6952, 0.6987, 0.8704], ["O", 0.9406, 0.3146, 0.5864], ["O", 0.3333, 0.391, 0.7431], ["O", 0.4615, 0.2634, 0.9415], ["O", 0.2166, 0.7843, 0.8986], ["O", 0.4401, 0.2521, 0.8536], ["Sc", 0.3726, 0.2457, 0.7065], ["O", 0.5318, 0.4732, 0.8489], ["O", 0.0341, 0.8628, 0.7191], ["O", 0.2505, 0.6132, 0.7241], ["O", 0.585, 0.7292, 0.5676], ["O", 0.5152, 0.3232, 0.6773], ["Sc", 0.7052, 0.0928, 0.902], ["O", 0.8482, 0.5267, 0.8183], ["O", 0.5191, 0.8993, 0.4901], ["O", 0.6725, 0.1368, 0.7112], ["Sc", 0.8111, 0.0143, 0.6974], ["Sc", 0.8747, 0.1503, 0.604], ["O", 0.1545, 0.4877, 0.8325], ["O", 0.2091, 0.2262, 0.4956], ["Sc", 0.3587, 0.8739, 0.911], ["Sc", 0.8642, 0.6685, 0.8553], ["O", 0.8513, 0.7991, 0.5779], ["Sc", 0.2236, 0.3623, 0.5427], ["O", 0.9908, 0.1032, 0.6522], ["O", 0.4872, 0.7997, 0.9487], ["Sc", 0.3824, 0.9616, 0.6467], ["Sc", 0.1396, 0.2012, 0.6358], ["O", 0.743, 0.0599, 0.6398], ["O", 0.6382, 0.6917, 0.7859], ["Sc", 0.4583, 0.9671, 0.8308], ["Sc", 0.7557, 0.6407, 0.5691], ["O", 0.0506, 0.3235, 0.7557], ["Sc", 0.6617, 0.1363, 0.5346], ["O", 0.0728, 0.588, 0.6643]]}, "structure_after_r2scan": {"lattice_angstrom": [[11.361, 0.0, 0.0], [0.0, 11.361, 0.0], [0.0, 0.0, 31.883]], "sites_fractional": [["Ge", 0.9755, 0.978, 0.4416], ["Ge", 0.2644, 0.266, 0.4471], ["Ge", 0.0286, 0.5002, 0.457], ["Ge", 0.2405, 0.7139, 0.4534], ["Ge", 0.5293, 0.997, 0.4474], ["Ge", 0.729, 0.2191, 0.4491], ["Ge", 0.4731, 0.4808, 0.4457], ["Ge", 0.7722, 0.7649, 0.4474], ["Ge", 0.125, 0.372, 0.4028], ["Ge", 0.3779, 0.115, 0.4077], ["Ge", 0.1296, 0.862, 0.4071], ["Ge", 0.3724, 0.6223, 0.4008], ["Ge", 0.6236, 0.3692, 0.4058], ["Ge", 0.8688, 0.1206, 0.3997], ["Ge", 0.6364, 0.8713, 0.3991], ["Ge", 0.8849, 0.6151, 0.409], ["Ge", 0.9985, 0.2498, 0.3573], ["Ge", 0.2495, 0.9959, 0.3601], ["Ge", 0.0008, 0.7441, 0.3594], ["Ge", 0.2464, 0.4978, 0.3563], ["Ge", 0.4974, 0.2454, 0.3591], ["Ge", 0.7491, 0.9997, 0.3538], ["Ge", 0.5003, 0.7493, 0.357], ["Ge", 0.7515, 0.4983, 0.3605], ["Ge", 0.125, 0.125, 0.3118], ["Ge", 0.375, 0.375, 0.3118], ["Ge", 0.125, 0.625, 0.3118], ["Ge", 0.375, 0.875, 0.3118], ["Ge", 0.625, 0.125, 0.3118], ["Ge", 0.875, 0.375, 0.3118], ["Ge", 0.625, 0.625, 0.3118], ["Ge", 0.875, 0.875, 0.3118], ["Ge", 0.0, 0.0, 0.2672], ["Ge", 0.25, 0.25, 0.2672], ["Ge", 0.0, 0.5, 0.2672], ["Ge", 0.25, 0.75, 0.2672], ["Ge", 0.5, 0.0, 0.2672], ["Ge", 0.75, 0.25, 0.2672], ["Ge", 0.5, 0.5, 0.2672], ["Ge", 0.75, 0.75, 0.2672], ["Ge", 0.125, 0.375, 0.2227], ["Ge", 0.375, 0.125, 0.2227], ["Ge", 0.125, 0.875, 0.2227], ["Ge", 0.375, 0.625, 0.2227], ["Ge", 0.625, 0.375, 0.2227], ["Ge", 0.875, 0.125, 0.2227], ["Ge", 0.625, 0.875, 0.2227], ["Ge", 0.875, 0.625, 0.2227], ["Ge", 0.0, 0.25, 0.1782], ["Ge", 0.25, 0.0, 0.1782], ["Ge", 0.0, 0.75, 0.1782], ["Ge", 0.25, 0.5, 0.1782], ["Ge", 0.5, 0.25, 0.1782], ["Ge", 0.75, 0.0, 0.1782], ["Ge", 0.5, 0.75, 0.1782], ["Ge", 0.75, 0.5, 0.1782], ["Ge", 0.125, 0.125, 0.1336], ["Ge", 0.375, 0.375, 0.1336], ["Ge", 0.125, 0.625, 0.1336], ["Ge", 0.375, 0.875, 0.1336], ["Ge", 0.625, 0.125, 0.1336], ["Ge", 0.875, 0.375, 0.1336], ["Ge", 0.625, 0.625, 0.1336], ["Ge", 0.875, 0.875, 0.1336], ["Ge", 0.9974, 0.0062, 0.0875], ["Ge", 0.25, 0.2568, 0.0873], ["Ge", 0.9968, 0.5015, 0.0874], ["Ge", 0.2521, 0.7522, 0.0862], ["Ge", 0.4937, 0.0025, 0.0886], ["Ge", 0.7494, 0.2503, 0.0861], ["Ge", 0.4956, 0.499, 0.0854], ["Ge", 0.7486, 0.7506, 0.089], ["Ge", 0.1235, 0.3806, 0.0408], ["Ge", 0.3757, 0.133, 0.0418], ["Ge", 0.1306, 0.8901, 0.0431], ["Ge", 0.3718, 0.6253, 0.0372], ["Ge", 0.6225, 0.373, 0.0396], ["Ge", 0.8713, 0.1243, 0.0385], ["Ge", 0.6189, 0.8746, 0.0462], ["Ge", 0.8663, 0.6234, 0.0422], ["Ge", 0.0113, 0.2455, 0.9957], ["Ge", 0.2305, 0.0395, 0.9953], ["Ge", 0.0058, 0.7523, 0.0062], ["Ge", 0.2162, 0.527, 0.9916], ["Ge", 0.5238, 0.2235, 0.9929], ["Ge", 0.7251, 0.0031, 0.9982], ["Ge", 0.5256, 0.7354, 0.9977], ["Ge", 0.7268, 0.5146, 0.9939], ["O", 0.5906, 0.439, 0.7627], ["Sc", 0.6221, 0.1697, 0.652], ["O", 0.3028, 0.0449, 0.537], ["Sc", 0.919, 0.9243, 0.9095], ["O", 0.7055, 0.4787, 0.5508], ["O", 0.154, 0.45, 0.603], ["Sc", 0.7506, 0.5343, 0.7714], ["Sc", 0.6655, 0.2953, 0.7329], ["O", 0.8041, 0.6173, 0.7185], ["O", 0.48, 0.0856, 0.6879], ["O", 0.9813, 0.5404, 0.8981], ["O", 0.9865, 0.3143, 0.9462], ["O", 0.2172, 0.5082, 0.9368], ["O", 0.5158, 0.2122, 0.7625], ["O", 0.5083, 0.2549, 0.5381], ["O", 0.5079, 0.4859, 0.6094], ["O", 0.0466, 0.3702, 0.6788], ["O", 0.7005, 0.8795, 0.7316], ["O", 0.113, 0.1334, 0.9755], ["Sc", 0.1529, 0.8863, 0.8504], ["O", 0.8754, 0.7249, 0.7907], ["O", 0.7518, 0.4521, 0.9448], ["O", 0.1114, 0.6461, 0.9864], ["O", 0.0984, 0.8399, 0.6355], ["Sc", 0.0766, 0.1164, 0.763], ["O", 0.0658, 0.0032, 0.8874], ["O", 0.3182, 0.9922, 0.8663], ["O", 0.3407, 0.4006, 0.561], ["O", 0.2959, 0.8803, 0.6838], ["O", 0.3639, 0.3797, 0.4628], ["Sc", 0.6376, 0.8463, 0.8992], ["O", 0.1906, 0.0671, 0.7221], ["Sc", 0.0435, 0.1654, 0.9046], ["Sc", 0.4422, 0.5423, 0.7375], ["O", 0.8281, 0.8369, 0.6625], ["O", 0.0016, 0.7778, 0.8722], ["Sc", 0.7204, 0.8213, 0.7934], ["O", 0.0616, 0.5397, 0.7603], ["O", 0.9136, 0.5926, 0.5924], ["O", 0.8745, 0.8746, 0.4687], ["O", 0.3225, 0.635, 0.6367], ["O", 0.1414, 0.6034, 0.4724], ["O", 0.7003, 0.6323, 0.6313], ["Sc", 0.1717, 0.4256, 0.7218], ["O", 0.7762, 0.9405, 0.8729], ["O", 0.767, 0.3204, 0.674], ["Sc", 0.5376, 0.637, 0.8352], ["Sc", 0.1244, 0.0922, 0.5316], ["Sc", 0.3263, 0.4675, 0.6217], ["O", 0.9958, 0.3096, 0.863], ["Sc", 0.9103, 0.9409, 0.5361], ["O", 0.1045, 0.9089, 0.5383], ["Sc", 0.3549, 0.1516, 0.8981], ["O", 0.5734, 0.8477, 0.6465], ["O", 0.3146, 0.0168, 0.9498], ["Sc", 0.1503, 0.9914, 0.665], ["O", 0.3207, 0.7527, 0.4991], ["Sc", 0.0846, 0.6818, 0.9186], ["O", 0.1294, 0.9873, 0.7985], ["Sc", 0.9517, 0.7496, 0.627], ["Sc", 0.5185, 0.4287, 0.5474], ["O", 0.6275, 0.1081, 0.4693], ["O", 0.7213, 0.2672, 0.888], ["Sc", 0.3716, 0.1748, 0.5698], ["O", 0.5498, 0.6002, 0.6904], ["O", 0.5502, 0.0056, 0.8925], ["Sc", 0.9187, 0.2794, 0.7101], ["Sc", 0.4659, 0.3541, 0.8017], ["O", 0.6291, 0.63, 0.9797], ["Sc", 0.2737, 0.8744, 0.546], ["O", 0.404, 0.9592, 0.7714], ["O", 0.2098, 0.2458, 0.898], ["O", 0.6216, 0.9678, 0.8029], ["O", 0.1844, 0.2249, 0.5741], ["O", 0.8849, 0.0989, 0.9241], ["Sc", 0.6908, 0.7315, 0.6888], ["O", 0.5038, 0.5469, 0.4953], ["Sc", 0.2368, 0.9044, 0.7545], ["Sc", 0.9759, 0.6779, 0.7335], ["O", 0.6381, 0.1224, 0.9753], ["O", 0.969, 0.0813, 0.5663], ["O", 0.8252, 0.3637, 0.7552], ["Sc", 0.5267, 0.7335, 0.5071], ["Sc", 0.9983, 0.4811, 0.629], ["O", 0.2827, 0.3408, 0.6689], ["Sc", 0.8647, 0.3889, 0.901], ["O", 0.2261, 0.7748, 0.8044], ["O", 0.7371, 0.2441, 0.5839], ["Sc", 0.0008, 0.4108, 0.8044], ["O", 0.9972, 0.0609, 0.4865], ["Sc", 0.2243, 0.6082, 0.7918], ["O", 0.4001, 0.5711, 0.7984], ["Sc", 0.6324, 0.4782, 0.6534], ["Sc", 0.566, 0.3417, 0.893], ["Sc", 0.8373, 0.367, 0.5464], ["O", 0.9744, 0.7973, 0.9545], ["O", 0.2702, 0.0912, 0.634], ["O", 0.4822, 0.7959, 0.8623], ["O", 0.7378, 0.9981, 0.5541], ["Sc", 0.1356, 0.4115, 0.89], ["O", 0.7701, 0.2573, 0.5006], ["Sc", 0.7158, 0.907, 0.6081], ["Sc", 0.4826, 0.7105, 0.619], ["O", 0.9268, 0.1016, 0.7311], ["Sc", 0.5572, 0.0295, 0.7468], ["O", 0.9991, 0.4331, 0.5064], ["O", 0.3772, 0.846, 0.596], ["O", 0.7008, 0.7137, 0.4922], ["O", 0.7444, 0.9245, 0.9511], ["Sc", 0.2002, 0.7259, 0.6739], ["O", 0.5162, 0.101, 0.6036], ["O", 0.7089, 0.713, 0.861], ["O", 0.9545, 0.3306, 0.5936], ["O", 0.3452, 0.3738, 0.7507], ["O", 0.4686, 0.2623, 0.9428], ["O", 0.225, 0.7803, 0.9031], ["O", 0.4528, 0.2501, 0.8561], ["Sc", 0.3994, 0.2416, 0.708], ["O", 0.553, 0.467, 0.852], ["O", 0.1015, 0.8009, 0.7248], ["O", 0.2693, 0.5873, 0.725], ["O", 0.5769, 0.7173, 0.5647], ["O", 0.5408, 0.3206, 0.6817], ["Sc", 0.7169, 0.0915, 0.9037], ["O", 0.8524, 0.4984, 0.8252], ["O", 0.5058, 0.9034, 0.4895], ["O", 0.6911, 0.1231, 0.7153], ["Sc", 0.8098, 0.9959, 0.7008], ["Sc", 0.8876, 0.1671, 0.6098], ["O", 0.1543, 0.4823, 0.8338], ["O", 0.1904, 0.2435, 0.4947], ["Sc", 0.3664, 0.8721, 0.9126], ["Sc", 0.8787, 0.6601, 0.8508], ["O", 0.8458, 0.8112, 0.5773], ["Sc", 0.1685, 0.3783, 0.5446], ["O", 0.0237, 0.1352, 0.6526], ["O", 0.4988, 0.8031, 0.9492], ["Sc", 0.413, 0.9704, 0.6431], ["Sc", 0.1479, 0.249, 0.6358], ["O", 0.7632, 0.0555, 0.6413], ["O", 0.6261, 0.6734, 0.7825], ["Sc", 0.4666, 0.9536, 0.8311], ["Sc", 0.751, 0.6418, 0.5699], ["O", 0.0715, 0.2989, 0.7592], ["Sc", 0.6518, 0.1486, 0.5421], ["O", 0.0343, 0.6277, 0.6691]]}, "definitions": "The barrier for holes is the channel's valence edge less the insulator's, and that for electrons is the insulator's conduction edge less the channel's. By our own rule, the glass's valence edge passes over one filled level for every 20 anions, which in oxides usually puts it 0.2 to 0.7 eV under the highest, and with nitrogen can put it further. Its conduction edge passes over up to as many empty levels that are spread over fewer than ten atoms.", "run_times": ["r²SCAN and HSE06 on the channel's crystal in our DFT code (8 atoms): 44 s on 16 vCPUs (Intel Xeon).", "melt, quench and vibrations of the glass with PET-MAD, 6 runs (105 atoms): 959 to 2,937 s each on 4 vCPUs (AMD EPYC, Intel Xeon).", "r²SCAN relaxation of the glass in our DFT code, 6 runs (105 atoms): 75 to 466 s each on 16 vCPUs (AMD EPYC, Intel Xeon).", "levels of the glass in our DFT code, once with HSE06 and twice with dielectric-dependent PBE0, 6 runs (105 atoms): 253 to 497 s each on 16 vCPUs (AMD EPYC).", "melt and quench of the insulator on the channel with PET-MAD, 4 runs (234 atoms): 1,037 to 1,738 s each on 16 vCPUs (AMD EPYC).", "r²SCAN dynamics of the stack in our DFT code, 156 runs (234 atoms): 823 to 4,262 s each on 16 vCPUs (AMD EPYC, Intel Xeon).", "r²SCAN relaxation of the stack in our DFT code, 8 runs (234 atoms): 286 to 399 s each on 16 vCPUs (AMD EPYC, Intel Xeon)."]}